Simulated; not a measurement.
{"formula": "Ta6MnAl6", "space_group": "R-3m", "property": "orbital make-up of the electronic states", "method": {"name": "r²SCAN, with Löwdin's projections of the states", "program": "our DFT code", "known_error": "In our tests on 61 crystals, our DFT code and VASP agreed within 0.05 eV on a centre and 1 point on a share nine times in ten, but another choice of orbitals often changes a share by 10 to 60% of itself, and typically moves a centre by 0.1 eV, or by 0.3 for an early metal's d and 0.7 for a metal's p."}, "notes": ["Our DFT code projects the states on free atoms' orbitals, made orthogonal by Löwdin's method, and our own script averages over energy, so counts and shares are approximate.", "A shell's centre is the mean energy of the middle 80% of its filled states, over all its element's atoms, and its marks are the means around their 10% and 90% points. Its count includes its share of the bonds, so a formally empty shell has one too.", "Energies are from the Fermi level, and states are counted down to −12 eV, or −17 for Ta 5d and Al 3p. A shell may have gaps between its marks, so its centre is a mean and needn't be a level. Weight in a distant band can pull a mark far out, and the centre too.", "Densities of states are of both spins, and are converged to about 5%, except beside narrow peaks and in dips. Those at the Fermi level are averaged over about 0.1 eV, so beside a steep edge they take in its tail.", "The rest of the states lies in shells that aren't named, such as most elements' outer s, or in no orbital, as between the atoms. Most metals' empty p shells aren't projected on, so their neighbours' counts and shares take in part of that weight.", "These states are calculated without spin–orbit coupling, which would split Ta 5d.", "The remaining notes are on the crystal's structure and ground state.", "r²SCAN can give a metal moments that are too large, or that the real one lacks, and can choose the wrong order."], "caution": "The crystal's structure or ground state is in some doubt; see the notes after the results.", "structure": {"cell": {"a": 5.113, "c": 27.407}, "sites": [["Ta", "6c", 0, 0, 0.1674], ["Ta", "6c", 0, 0, 0.3517], ["Ta", "6c", 0, 0, 0.4546], ["Mn", "3a", 0, 0, 0], ["Al", "18h", 0.1659, 0.8341, 0.7423]], "relaxed_in": "r²SCAN", "starting_structure": "a calculated one, made by putting other elements into a structure from the Materials Project or the Crystallography Open Database and relaxing it with the learned potential PET-OMat"}, "values": {"filled_shells": {"Ta 5d": {"electrons_per_atom": 4.1, "centre_eV": -2.17, "lower_mark_eV": -4.8, "upper_mark_eV": -0.5}, "Mn 3d": {"electrons_per_atom": 5.8, "centre_eV": -2.49, "lower_mark_eV": -4.1, "upper_mark_eV": -0.7}, "Al 3p": {"electrons_per_atom": 2.4, "centre_eV": -3.93, "lower_mark_eV": -7.8, "upper_mark_eV": -1.4}}, "states_at_the_fermi_level_per_eV_per_atom": 0.37, "mean_states_per_eV_per_atom_in_ranges_from_the_fermi_level": {"−1.5 to 0 eV": 0.6, "−0.3 to 0 eV": 0.53, "0 to 0.3 eV": 0.47, "0 to 1.5 eV": 0.56}, "shares_at_the_fermi_level_percent": {"Ta 5d": 67, "Mn 3d": 14, "Al 3p": 10, "the rest": 9}, "states_at_the_fermi_level_per_eV_per_atom_of_its_element": {"Ta 5d": 0.53, "Mn 3d": 0.65, "Al 3p": 0.078}}, "ground_state": {"method": "r²SCAN", "program": "our DFT code", "energy_above_hull_meV_per_atom": 8, "magnetic_order": "antiferromagnetic"}, "notes_on_the_results": {"notes": ["Within 1.5 eV of the Fermi level the density of states, per eV and atom and averaged over about 0.1 eV, is highest (0.86) at the lower end of that range. Within 1.5 eV of the Fermi level it is lowest (0.35) at +1.40 eV.", "The remaining notes are on the crystal's structure and ground state.", "A non-collinear magnetic order, of which none was calculated, is likely to be lower.", "In its magnetic order, a distortion shifts atoms by up to 0.01 Å, which is averaged out in the structure that is given."]}, "run_times": {"this_property": ["Our DFT code, r²SCAN single point with density of states (26 atoms, 196 k-points, 1,352-point k-mesh for the density of states, spin-polarised): 6.0 min on 16 vCPUs (AMD EPYC)."]}}